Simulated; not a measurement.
{"formula": "Sr3Cu2O5", "space_group": "Immm", "property": "effective masses", "method": {"name": "r²SCAN without spin–orbit coupling or phonons, as the bare bands' conductivity masses, averaged over each edge's carriers at 300 K", "program": "The DFT code and BoltzTraP2 26.3.1", "known_error": "We have no test on magnets or on bands as narrow as its electrons', whose masses depend strongly on the functional, and whose real carriers often hop as small polarons."}, "notes": ["A carrier's mass is the harmonic mean over directions.", "The distance to the next band is the least at one k-point, among the states within 0.1 eV of the edge.", "The moments are held in their order, which a real crystal may have lost at 300 K. Another order, even of nearly the same energy, can halve or double a heavy mass.", "The remaining notes are on the crystal's structure and ground state.", "r²SCAN can choose the wrong magnetic order, or give one to a crystal that really has none."], "caution": "Some of these results are doubtful; see the notes after them.", "values": {"electron_mass_mₑ": 4.9, "electron_masses_by_direction_mₑ": {"along b": 2.1, "along c": 10, "along a": 27}, "electron_density_of_states_mass_mₑ": 9.1, "effective_density_of_conduction_states_at_300_K_per_cm3": 6.9e+20, "distance_to_the_next_conduction_band_of_its_spin_eV": 0.74, "hole_mass_mₑ": 1.0, "hole_masses_by_direction_mₑ": {"along b": 0.37, "along c": 5.5, "along a": 35}, "hole_density_of_states_mass_mₑ": 7.0, "effective_density_of_valence_states_at_300_K_per_cm3": 4.6e+20, "distance_to_the_next_valence_band_of_its_spin_eV": 0.0}, "structure": {"cell": {"a": 3.483, "b": 3.918, "c": 20.451}, "sites": [["Sr", "2a", 0, 0, 0], ["Sr", "4i", 0, 0, 0.186], ["Cu", "4i", 0, 0, 0.4043], ["O", "2c", 0.5, 0.5, 0], ["O", "4i", 0, 0, 0.309], ["O", "4j", 0.5, 0, 0.0954]], "relaxed_in": "r²SCAN", "starting_structure": "a calculated one, made by putting other elements into a structure from the Materials Project or the Crystallography Open Database and relaxing it with the learned potential PET-OMat"}, "ground_state": {"method": "r²SCAN", "program": "dft", "energy_above_hull_meV_per_atom": 3, "magnetic_order": "antiferromagnetic"}, "notes_on_the_results": {"notes": ["The gap of these bands, 0.94 eV, is well under HSE06's, 2.85, but HSE06 can overstate the gaps of such compounds, so either may be the nearer.", "The magnetic cell is twice as large as the crystal's primitive cell. That folds the bands, so the next band can be the same one, brought from another wavevector.", "The remaining notes are on the crystal's structure and ground state.", "Without a U, the gap in r²SCAN of a compound with moments on an open d shell can be several times too narrow."]}, "run_times": {"this_property": ["r²SCAN single point with band energies, 7 runs (20 atoms, 196 k-points, spin-polarised): from 89 s (bands at 74 k-points) to 6.9 min (bands at 320 k-points) on 16 vCPUs, summing to 28 min.", "BoltzTraP2, band interpolation and Boltzmann transport (20 atoms, 8 bands, 635 irreducible k-points): 33 s on 4 vCPUs (Intel Xeon).", "Together these used 7.6 vCPU-hours."]}}